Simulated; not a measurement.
{"formula": "Zr6Pd7Al16", "space_group": "Fm-3m", "property": "electron–phonon coupling and superconductivity", "method": {"name": "Harmonic phonons and their coupling to the electrons by linear response in r²SCAN, without spin–orbit coupling, and then the isotropic Eliashberg equations, with an assumed μ* of 0.13, the conventional value (arXiv:cond-mat/9604124), which we take at the phonons' root mean square energy", "program": "dft", "known_error": "In our tests on 39 superconductors it gave 0.3 to 5.5 times the measured transition temperature, and typically 1.3 times, on 20 its λ was typically 1.5 times the value inferred from experiment, and a few metals that hardly superconduct, or don't, got transitions of up to 12 K."}, "notes": ["The mesh of phonons stands for a supercell 12 Å wide. The electrons' smearing of 0.4 eV, with which the phonons were calculated, can hide a weak charge-density wave. For the sums over the Fermi surface, the phonons and their coupling were interpolated onto a much denser mesh.", "A transition temperature of zero means that none was found down to 0.1 K."], "caution": "Some of these results are doubtful; see the notes after them.", "values": {"electron_phonon_coupling_lambda": 0.33, "lambda_by_the_element_that_moves": {"Zr": 0.16, "Pd": 0.08, "Al": 0.08}, "three_lowest_branches_share_of_lambda_percent": 37, "most_strongly_coupled_share_of_the_zone_that_gives_half_of_lambda_percent": 45, "superconducting_temperature_K": 0.0, "superconducting_temperature_at_other_mu_star_K": {"0.10": 0.15, "0.16": 0}, "superconducting_temperature_anisotropic_K": 0.0, "sommerfeld_coefficient_with_phonon_enhancement_mJ_per_K2_per_mol_of_formula_units": 21, "states_of_both_spins_at_fermi_level_per_eV_per_atom": 0.23, "plasma_energy_eV": 2.7, "root_mean_square_fermi_speed_1e6_m_per_s": 0.45, "coupling_weighted_logarithmic_mean_phonon_energy_meV": 13, "coupling_weighted_root_mean_square_phonon_energy_meV": 19, "lambda_times_mean_square_phonon_energy_meV2": 120, "phonon_energy_below_which_half_of_lambda_lies_meV": 11, "highest_phonon_energy_meV": 48}, "structure": {"cell": {"a": 12.369}, "sites": [["Zr", "24e", 0.3126, 0, 0], ["Pd", "4a", 0, 0, 0], ["Pd", "24d", 0, 0.25, 0.25], ["Al", "32f", 0.1203, 0.1203, 0.1203], ["Al", "32f", 0.3334, 0.3334, 0.3334]], "relaxed_in": "r²SCAN", "starting_structure": "a calculated one from the Materials Project"}, "ground_state": {"method": "r²SCAN", "program": "dft", "energy_above_hull_meV_per_atom": 0, "magnetic_order": "none"}, "notes_on_the_results": {"notes": ["The density of states is averaged over much less than 0.1 eV, and a mean over that range differs from it.", "With an eighth of the points on the mesh for the Fermi surface, λ comes out 16% lower. That is usually mostly the coarser mesh's own error, and no error bar. The full mesh's density of states is within 3% of the converged one. The phonons' own mesh wasn't refined. At q = (0.5, 0.5, 0.5) in the reciprocal axes of the cell that is given, where a distortion would double the primitive cell, the phonons are merely interpolated, so an instability there could be missed."]}, "run_times": {"this_property": ["r²SCAN single point (29 atoms, 3×3×3 k-mesh): 9 s on 4 vCPUs (AMD EPYC).", "r²SCAN single point (29 atoms, 6×6×6 k-mesh): 14 s on 16 vCPUs (AMD EPYC).", "r²SCAN relaxation (29 atoms, 5×5×5 k-mesh, 2 steps): 7 s on 16 vCPUs (AMD EPYC).", "r²SCAN DFPT electron–phonon coupling with its ground state, Boltzmann resistivity and Eliashberg equations (29 atoms, 108 k-points, 4-point q-mesh, 2,048-point fine k- and q-mesh): 2.7 h on 60 vCPUs (AMD EPYC).", "Together these used 162 vCPU-hours."]}}